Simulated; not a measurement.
{"formula": "Nb2Ru3Ge2", "space_group": "R3m", "property": "surface energy and band edges", "of": {"face": "(0 1 -1 2)", "terminations": ["half a plane of Ru, with 2 Nb at 0.87 Å beneath it as cut", "half a plane of Ru, with Ge at 0.83 Å beneath it as cut"]}, "method": {"name": "r²SCAN on a slab", "program": "dft"}, "notes": ["The cut leaves half of one plane on each side, and a face that ends in a whole plane can have very different values.", "The slab's two sides differ, so its energy and stress are their means, and any pair of numbers is in the order of the terminations.", "The slab is bare and stoichiometric. A learned potential (PET-OMat) chose its cut.", "The remaining notes are on the crystal's structure and ground state.", "In an intermetallic compound, boride, carbide or silicide of a transition metal, the gap in r²SCAN can be too wide as well as too narrow."], "caution": "Some of these results are doubtful; see the notes after them.", "values": {"mean_surface_energy_J_per_m2": null, "ionisation_energy_eV": null, "electron_affinity_eV": null}, "structure": {"cell": {"a": 4.29, "c": 20.887}, "sites": [["Nb", "3a", 0, 0, 0], ["Nb", "3a", 0, 0, 0.4899], ["Ru", "3a", 0, 0, 0.1223], ["Ru", "3a", 0, 0, 0.6185], ["Ru", "3a", 0, 0, 0.8713], ["Ge", "3a", 0, 0, 0.2527], ["Ge", "3a", 0, 0, 0.7411]], "relaxed_in": "r²SCAN", "starting_structure": "a calculated one from the Open Quantum Materials Database", "slab": {"atoms": 84, "thickness_A": 21.0, "surface_cell": {"a": 7.39, "b": 8.58, "gamma": 90.0}}}, "ground_state": {"method": "r²SCAN", "program": "dft", "energy_above_hull_meV_per_atom": 0, "magnetic_order": "none"}, "notes_on_the_results": {"notes": ["As cut, the slab has an electric field inside, from a polar cut or from charge that passes between its sides, and it wasn't relaxed. Another termination of this face needn't have one. Such a field tilts a slab's levels, and makes its energy depend on its thickness. So its figures are unreliable, and none is given as a value.", "The cut breaks 15.8 Nb–Ge (2.92 to 3.01 Å), 12.6 Nb–Ru (2.58 to 2.69 Å) and 12.6 Ru–Ge (2.57 to 2.72 Å) bonds per nm², besides 9.5 Ru–Ru (2.99 to 3.02 Å) contacts, for the two new faces together."], "on_the_method": {"known_error": "None applies, since it gives no value."}}, "run_times": {"this_property": ["The learned potential PET-OMat, first guess at the structure, which DFT may not use (7 atoms): 9 s on 4 vCPUs (Intel Xeon).", "The learned potential PET-OMat, screening and relaxations of candidate slabs, 5 runs (at most 128 atoms): from 35 s (1 face) to 3.9 min (14 faces) on 16 vCPUs, summing to 7.0 min.", "r²SCAN single point, 14 runs: from 15 s (7 atoms, 245 k-points) to 5.0 min (7 atoms, 1,872 k-points) on 4 vCPUs, summing to 19 min.", "r²SCAN single point, 33 runs: from 12 s (14 atoms, 192 k-points) to 6.7 min (84 atoms, 56 k-points, cell with vacuum) on 16 vCPUs, summing to 60 min.", "r²SCAN relaxation in a fixed cell, 15 runs (cell with vacuum): from 34 s (28 atoms, 18 k-points, 7 steps) to 4.9 min (84 atoms, 25 k-points, 7 steps) on 16 vCPUs, summing to 28 min.", "HSE06 single point with band energies (7 atoms, 196 k-points, bands at 4 k-points): 24 s on 16 vCPUs (AMD EPYC).", "r²SCAN single point with band energies (7 atoms, 196 k-points, bands at 1 k-point): 9 s on 4 vCPUs (AMD EPYC).", "HSE06 single point, 5 runs (cell with vacuum): from 2.2 min (28 atoms, 15 k-points) to 8.1 min (56 atoms, 9 k-points) on 16 vCPUs (AMD EPYC), summing to 21 min.", "Together these used 32 vCPU-hours.", "These runs were for 8 cuts of its faces together."]}}